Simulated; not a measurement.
{"formula": "Cs2LiGdBr6", "space_group": "Fm-3m", "property": "orbital make-up of the electronic states", "method": {"name": "r²SCAN+rVV10, with Löwdin's projections of the states", "program": "our DFT code", "known_error": "In our tests on 61 crystals, our DFT code and VASP agreed within 0.05 eV on a centre and 1 point on a share nine times in ten, but another choice of orbitals often changes a share by 10 to 60% of itself, and typically moves a centre by 0.1 eV, or by 0.3 for an early metal's d and 0.7 for a metal's p."}, "notes": ["Our DFT code projects the states on free atoms' orbitals, made orthogonal by Löwdin's method, and our own script averages over energy, so counts and shares are approximate.", "A shell's centre is the mean energy of the middle 80% of its filled states, over all its element's atoms, and its marks are the means around their 10% and 90% points. Its count includes its share of the bonds, so a formally empty shell has one too.", "r²SCAN puts Gd's filled 4f states about 3 eV too high, and its empty ones too low.", "Energies are from the valence-band top, and states are counted down to −12 eV, or −17 for Cs 5p, Gd 5d and Br 4p. A shell may have gaps between its marks, so its centre is a mean and needn't be a level. Weight in a distant band can pull a mark far out, and the centre too.", "The shares of the highest filled and the lowest empty state are means over any states that are degenerate with them. Those within 0.3 eV can differ, since a flatter band nearby can outweigh that state.", "The rest of the states lies in shells that aren't named, such as most elements' outer s, or in no orbital, as between the atoms. Most metals' empty p shells aren't projected on, so their neighbours' counts and shares take in part of that weight.", "The empty d shell of Cs isn't projected on, so the other atoms' shares take in part of that weight.", "The d shell of Gd is wide enough to take in part of the neighbours' states, so its weight in the filled states can be too high.", "These states are calculated without spin–orbit coupling, which would split Br 4p, Cs 5p and Gd 4f.", "The remaining notes are on the crystal's structure and ground state.", "The gap of a halide in r²SCAN+rVV10 is typically 25 to 35% too narrow, by our tests.", "r²SCAN+rVV10 can choose the wrong magnetic order, or give one to a crystal that really has none."], "caution": "The crystal's structure or ground state is in some doubt; see the notes after the results.", "structure": {"cell": {"a": 11.004}, "sites": [["Cs", "8c", 0.25, 0.25, 0.25], ["Li", "4a", 0, 0, 0], ["Gd", "4b", 0.5, 0.5, 0.5], ["Br", "24e", 0.2457, 0, 0]], "relaxed_in": "r²SCAN+rVV10", "starting_structure": "a calculated one from the Open Quantum Materials Database"}, "values": {"filled_shells": {"Cs 5p": {"electrons_per_atom": 6.0, "centre_eV": -6.52, "lower_mark_eV": -6.6, "upper_mark_eV": -6.5}, "Gd 5d": {"electrons_per_atom": 1.8, "centre_eV": null, "lower_mark_eV": null, "upper_mark_eV": -1.1}, "Gd 4f": {"electrons_per_atom": 7.1, "centre_eV": -3.64, "lower_mark_eV": -3.7, "upper_mark_eV": -3.6}, "Br 4p": {"electrons_per_atom": 5.6, "centre_eV": -1.19, "lower_mark_eV": -2.4, "upper_mark_eV": -0.3}}, "shares_within_0.3_eV_of_the_valence_band_top_percent": {"Br 4p": 99, "the rest": 1}, "shares_within_0.3_eV_of_the_conduction_band_bottom_percent": {"Gd 4f": 98, "Br 4p": 1, "the rest": 1}, "shares_of_the_highest_filled_state_percent": {"Br 4p": 100}, "shares_of_the_lowest_empty_state_percent": {"Gd 4f": 99, "the rest": 1}, "other_spins_edge_below_the_valence_band_top_eV": 0.0, "other_spins_edge_above_the_conduction_band_bottom_eV": 0.9, "top_and_bottom_have_opposite_spins": true}, "ground_state": {"method": "r²SCAN+rVV10", "program": "our DFT code", "energy_above_hull_meV_per_atom": 0, "magnetic_order": "ferromagnetic", "kind_of_order_is_decided_in_this_method": false}, "notes_on_the_results": {"notes": ["Part of Gd 5d lies far down, among the s bands, which pull its lower mark down to −13.4 eV, and can pull its centre too, which comes out at −3.00 eV, so neither is given as a value.", "The highest energy at which Cs 5p holds most of the states is −6.45 eV, and the next band begins 2.75 eV above that.", "The remaining notes are on the crystal's structure and ground state.", "The magnetic order is undecided, since the lowest states are too close to rank with confidence. The spins lie 7.8 Å or more apart and hardly couple, so they would be paramagnetic at all but the lowest temperatures."]}, "run_times": {"this_property": ["Our DFT code, r²SCAN+rVV10 single point with density of states (10 atoms, 4×4×4 k-mesh, 9×9×9 k-mesh for the density of states, spin-polarised): 22 s on 16 vCPUs (AMD EPYC)."]}}